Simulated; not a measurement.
{"formula": "Ba2TiSi2O8", "space_group": "P4bm", "property": "point defect", "of": {"defect": "K on Ba's site"}, "method": {"name": "HSE06 supercell at one k-point, with the atoms held where r²SCAN left them after a search in PBEsol, and corrected for its size", "program": "VASP 6.6.1, with our DFT code for the band gap and the permittivities, and pydefect 0.10.1 for the correction", "known_error": "Only two deep acceptors' levels were checked, which were 0.06 and 0.13 eV deeper than measured; it binds localised holes less deeply than our study in r²SCAN, by up to 2 eV in the widest gaps."}, "notes": ["Charges from +1 to −1 were calculated, in a supercell of 52 atoms whose images lie 10.0 Å apart. There, at one mean-value k-point, away from Γ, VASP relaxed ten defect structures with PBEsol, and then, with r²SCAN, the best at each charge that the defect held. A relaxation stops, often at its first step in the second functional, once it is predicted to gain under 4 meV more in the first or 8 meV in the second, and that gain is counted. One that runs out of steps may have up to 50 meV left. The size correction (after Kumagai and Oba) uses a static permittivity of 8.1 to 16.4 by axis.", "Only the nearest neighbours are listed, so longer bonds may be left out.", "In such a compound of Ti, HSE06's gap may be too wide as well as too narrow, and the levels' depths err with it.", "The remaining notes are on the crystal's structure and ground state.", "In a wide-gap oxide of Ti, V, Nb, Ta, Mo or W, the gap in r²SCAN is typically 0 to 15% below the measured edge of absorption, by our tests."], "structure": {"cell": {"a": 8.552, "c": 5.214}, "sites": [["Ba", "4c", 0.1731, 0.6731, 0], ["Ti", "2a", 0, 0, 0.4596], ["Si", "4c", 0.3719, 0.8719, 0.4831], ["O", "2a", 0, 0, 0.7833], ["O", "2b", 0.5, 0, 0.3673], ["O", "4c", 0.3736, 0.8736, 0.7884], ["O", "8d", 0.0772, 0.2073, 0.3518]], "relaxed_in": "r²SCAN", "starting_structure": "a measured one from the Crystallography Open Database"}, "values": {"host_band_gap_eV": 5.85, "stable_charges": [0, -1], "further_charges_may_be_stable": true, "transition_levels": [{"charges": "0/-1", "above_valence_band_eV": 0.76, "below_conduction_band_eV": 5.09}]}, "ground_state": {"method": "r²SCAN", "program": "our DFT code", "energy_above_hull_meV_per_atom": 0, "magnetic_order": "none"}, "notes_on_the_results": {"notes": ["VASP then ran HSE06 on two of the defect's structures and on the perfect cell, with the atoms held. Those are the states that were stable in r²SCAN or might become so, and the hybrid hasn't tested any other charge. The valence-band top is the perfect cell's highest level, moved by r²SCAN's step from its k-point to the true top, and the gap of 5.8 eV is HSE06's by our DFT code.", "As the Fermi level rises through the gap, the defect's charge goes from 0 to −1. (0/−1) lies 0.76 eV above the valence-band top and 5.09 eV below the conduction-band bottom. No positive state was found to be stable in the gap (but no starting structure put a second hole into the first one's distortion).", "Counting from the valence-band top, the study from r²SCAN's energies, in the same gap, has (0/−1) at 1.44 eV. That study's energy at a charge of 0 isn't plain r²SCAN's, whose self-interaction tends to spread a carrier. The trapped hole's energy is taken from its orbital, as calculated in the same structure without that carrier.", "At a charge of −1, it has 8 O at 2.72 to 3.08 Å, where Ba had 8 O at 2.66 to 3.00 Å. At a charge of 0, with one unpaired electron and 92% of the atoms' spin on two O, it has 8 O at 2.79 to 3.07 Å, where Ba had 8 O at 2.66 to 3.00 Å.", "With self-interaction taken out, the study in r²SCAN traps a hole 1.44 eV from the valence-band top, at a charge of 0. Methods can differ by half an eV or more on such a carrier, even on one structure."]}, "run_times": {"this_property": ["Our DFT code, r²SCAN single point (26 atoms, 24 k-points): 9 s on 4 vCPUs (Intel Xeon 6975P-C).", "Our DFT code, HSE06 single point with band energies (26 atoms, 16 k-points, bands at 5 k-points): 2.0 min on 16 vCPUs (AMD EPYC).", "Our DFT code, r²SCAN single point with band energies (26 atoms, 54 k-points, bands at 4 k-points): 25 s on 4 vCPUs (Intel Xeon 6975P-C).", "Our DFT code, r²SCAN DFPT Γ-point phonons, permittivity and Born charges with their ground state (26 atoms, 24 k-points, further k-points of its own for the field's response): 98 s on 16 vCPUs (AMD EPYC).", "pydefect, finite-size charge corrections, 20 runs: 1 to 3 s each on 4 vCPUs, summing to 44 s.", "Its runs, timed or not, include those on the perfect crystal, and the semilocal search for the defect's structures."]}}